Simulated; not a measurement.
{"formula": "Mg(OH)2", "space_group": "P-3m1", "property": "the optical frequencies, with the atoms that move in each", "method": {"name": "lattice dynamics at Γ, starting from the crystal as relaxed in rev-vdW-DF2", "program": "VASP 6.6.1", "run_in": "rev-vdW-DF2", "as_run": ["VASP calculated the vibrations at Γ from displacements in rev-vdW-DF2, for the relaxed crystal."], "in_general": "The harmonic frequencies at the zone centre of the primitive cell are calculated in the ground state's own method and magnetic order, for a metal or an insulator. They leave out the longitudinal shift, anharmonicity and the rest of the zone, so they can't show that a crystal is stable. Against 15 or more crystals' measurements, r²SCAN's and HSE06's highest frequency was typically 2 or 3% off, more if soft. Our DFT code gives the force constants, or VASP the forces on displaced atoms, from which our own scripts take them. The scripts impose the crystal's symmetry and the acoustic sum rule, and find the modes."}, "notes": ["VASP calculated the vibrations at Γ from displacements in rev-vdW-DF2, for the relaxed crystal."], "structure": {"cell": {"a": 3.166, "c": 4.681}, "sites": [["Mg", "1a", 0, 0, 0], ["O", "2d", "1/3", "2/3", 0.2225], ["H", "2d", "1/3", "2/3", 0.43]], "relaxed_in": "rev-vdW-DF2", "starting_structure": "a measured one from the Crystallography Open Database"}, "values": {"lowest_optical_vibration_at_Γ_in_cm⁻¹": 278, "highest_vibration_at_Γ_without_the_longitudinal_shift_in_cm⁻¹": 3665}, "notes_on_the_results": {"notes": ["Optical vibrations at Γ in cm⁻¹, each with the element that has the largest share of its kinetic energy: 278 (×2, 99% O), 361 (×2, 58% Mg), 401 (×2, 92% H), 446 (94% O), 473 (58% Mg), 823 (×2, 99% H), 3621 (94% H), 3665 (94% H). In a polar crystal these are the transverse frequencies.", "Each element's frequency in cm⁻¹, if one of its atoms moved in every primitive cell, all in step, with the other atoms held, as a root mean square over sites and directions: Mg 308, O 591 and H 2109. That leaves out the forces between an atom and its own copies, the nearest 3.2 Å away, so an atom that moved alone could be far faster. The root mean square of all the frequencies at Γ, with the three acoustic ones as zero, is 1392 cm⁻¹."]}, "run_times": {"this_calculation": ["VASP, rev-vdW-DF2 forces in one displaced cell for Γ phonons, 5 runs (5 atoms, 245 k-points): 32 to 57 s each on 16 vCPUs (AMD EPYC), summing to 3.6 min."]}}